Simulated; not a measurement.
{"formula": "Zn2MoO4(TeO3)", "space_group": "P2_1", "property": "formation and cohesive energy", "units": {"formation energy": "eV per atom", "cohesive energy": "eV per atom"}, "notes": ["The measured volume is a single paper's, mostly at room temperature, and other papers' can differ from it by 1 or 2%.", "These energies are for 0 K, without zero-point motion, and without spin–orbit coupling unless their method names it.", "The starting structure is a measured one from the Crystallography Open Database, with 22 atoms in the primitive cell.", "The ground states with a U are in PBE+U (U = 4.38 eV on Mo).", "A method without structure_from relaxed the crystal itself. Its time sums all of its runs on this crystal, with any search of magnetic orders. A method with structure_from starts from that ground state, whose runs its time leaves out, and so does one with relaxed_again_from, which then relaxes the crystal by its own method. Runs on elements and free atoms, which many crystals share, are mostly left out too. Machines differ, so like runs' times can differ severalfold. K-points are counted before symmetry."], "caution": "Some of these results are doubtful; see the notes after them.", "calculated": {"the local density approximation": [{"method": "LDA", "program": "our DFT code", "notes": ["Its PAW files were made for PBE, and in tests two programs' LDA formation energies typically differed by 0.01 eV per atom, and by 0.02 in oxides."], "values": {"formation energy": -1.786}, "volume_above_measured_percent": -6.3, "vCPU_hours": 0.5, "longest_run": "Our DFT code, LDA single point (22 atoms, 144 k-points): 80 s on 4 vCPUs (Intel Xeon)"}], "GGAs": [{"method": "BLYP", "program": "our DFT code", "values": {"formation energy": -1.643}, "volume_above_measured_percent": 11.9, "vCPU_hours": 0.65, "longest_run": "Our DFT code, BLYP single point (22 atoms, 120 k-points): 77 s on 4 vCPUs (Intel Xeon)"}, {"method": "PBE", "program": "VASP 6.6.1", "values": {"formation energy": -1.553}, "volume_above_measured_percent": 6.6}, {"method": "PBE", "program": "our DFT code", "values": {"formation energy": -1.548}, "volume_above_measured_percent": 6.6, "vCPU_hours": 0.39, "longest_run": "Our DFT code, PBE single point (22 atoms, 120 k-points): 77 s on 4 vCPUs (Intel Xeon)"}, {"method": "PBEsol", "program": "our DFT code", "values": {"formation energy": -1.575}, "volume_above_measured_percent": -0.1, "vCPU_hours": 0.5, "longest_run": "Our DFT code, PBEsol single point (22 atoms, 120 k-points): 77 s on 4 vCPUs (Intel Xeon)"}, {"method": "PBEsol", "program": "VASP 6.6.1", "values": {"formation energy": -1.583}, "volume_above_measured_percent": -0.1}, {"method": "revPBE", "program": "our DFT code", "values": {"formation energy": -1.442}, "volume_above_measured_percent": 11.6, "vCPU_hours": 0.48, "longest_run": "Our DFT code, revPBE single point (22 atoms, 120 k-points): 78 s on 4 vCPUs (Intel Xeon)"}, {"method": "RPBE", "program": "our DFT code", "caution": "Some of these results are doubtful; see the notes after them.", "values": {"formation energy": -1.457}, "volume_above_measured_percent": 39.3, "vCPU_hours": 0.56, "longest_run": "Our DFT code, RPBE single point (22 atoms, 84 k-points): 95 s on 4 vCPUs (Intel Xeon)", "notes_on_the_results": {"notes": ["Its relaxation moved far from the starting structure, so its bonding may differ from the real crystal's."]}}], "GGAs with dispersion forces": [{"method": "BEEF-vdW", "program": "VASP 6.6.1", "values": {"formation energy": -1.574}, "volume_above_measured_percent": 8.5}, {"method": "optB86b-vdW", "program": "VASP 6.6.1", "values": {"formation energy": -1.655}, "volume_above_measured_percent": 0.3}, {"method": "optB88-vdW", "program": "VASP 6.6.1", "values": {"formation energy": -1.724}, "volume_above_measured_percent": 1.7}, {"method": "PBE+D3", "program": "our DFT code", "caution": "Some of these results are doubtful; see the notes after them.", "values": {"formation energy": -1.553}, "volume_above_measured_percent": 1.4, "vCPU_hours": 0.48, "longest_run": "Our DFT code, PBE+D3 single point (22 atoms, 120 k-points): 73 s on 4 vCPUs (Intel Xeon)"}, {"method": "rev-vdW-DF2", "program": "VASP 6.6.1", "values": {"formation energy": -1.648}, "volume_above_measured_percent": 1.3}, {"method": "revPBE+D3", "program": "our DFT code", "caution": "Some of these results are doubtful; see the notes after them.", "values": {"formation energy": -1.453}, "volume_above_measured_percent": 0.6, "vCPU_hours": 0.44, "longest_run": "Our DFT code, revPBE+D3 single point (22 atoms, 120 k-points): 78 s on 4 vCPUs (Intel Xeon)"}, {"method": "rVV10", "program": "VASP 6.6.1", "values": {"formation energy": -1.687}, "volume_above_measured_percent": 3.2}, {"method": "vdW-DF-cx", "program": "VASP 6.6.1", "values": {"formation energy": -1.593}, "volume_above_measured_percent": -0.9}, {"method": "vdW-DF2", "program": "VASP 6.6.1", "values": {"formation energy": -1.788}, "volume_above_measured_percent": 10.5}, {"method": "vdW-DF3-opt2", "program": "VASP 6.6.1", "values": {"formation energy": -1.675}, "volume_above_measured_percent": 0.1}], "meta-GGAs": [{"method": "LAK", "program": "VASP 6.6.1", "values": {"formation energy": -1.81}, "volume_above_measured_percent": 2.9}, {"method": "MS2", "program": "VASP 6.6.1", "values": {"formation energy": -1.55}, "volume_above_measured_percent": -0.1}, {"method": "revTPSS", "program": "VASP 6.6.1", "notes": ["In our tests this functional took one or more elements, which it isn't run on, to energies that seem too low by over 0.1 eV per atom. A compound could do the same."], "values": {"formation energy": -1.488}, "volume_above_measured_percent": 1.8}, {"method": "r²SCAN", "program": "our DFT code", "values": {"formation energy": -1.694, "cohesive energy": 4.49}, "volume_above_measured_percent": 0.3, "vCPU_hours": 0.33, "longest_run": "Our DFT code, r²SCAN single point (22 atoms, 36 k-points, spin-polarised): 31 s on 4 vCPUs (AMD EPYC)"}, {"method": "r²SCAN", "program": "VASP 6.6.1", "values": {"formation energy": -1.704, "cohesive energy": 4.47}, "volume_above_measured_percent": 0.3}, {"method": "r²SCAN+D3", "program": "our DFT code", "caution": "Some of these results are doubtful; see the notes after them.", "values": {"formation energy": -1.702}, "volume_above_measured_percent": -2.1, "vCPU_hours": 0.53, "longest_run": "Our DFT code, r²SCAN+D3 single point (22 atoms, 36 k-points, spin-polarised): 90 s on 4 vCPUs (Intel Xeon)"}, {"method": "r²SCAN+D4", "program": "our DFT code", "values": {"formation energy": -1.726}, "volume_above_measured_percent": -1.8, "vCPU_hours": 0.41, "longest_run": "Our DFT code, r²SCAN+D4 single point (22 atoms, 36 k-points, spin-polarised): 90 s on 4 vCPUs (Intel Xeon)"}, {"method": "r²SCAN+rVV10", "program": "our DFT code", "values": {"formation energy": -1.722, "cohesive energy": 4.61}, "volume_above_measured_percent": -2.8, "vCPU_hours": 0.52, "longest_run": "Our DFT code, r²SCAN+rVV10 single point (22 atoms, 126 k-points): 31 s on 16 vCPUs (Intel Xeon)"}, {"method": "SCAN", "program": "VASP 6.6.1", "values": {"formation energy": -1.697}, "volume_above_measured_percent": -0.9}, {"method": "r²SCAN+rVV10, corrected for spin–orbit coupling", "program": "our DFT code", "structure_from": "r²SCAN+rVV10", "spin_orbit_shift_from": {"formation energy": "r²SCAN+rVV10+SOC in our DFT code"}, "values": {"formation energy": -1.717}, "vCPU_hours": 0.089, "longest_run": "Our DFT code, r²SCAN+rVV10+SOC single point with band energies (22 atoms, 24 k-points, bands at 16 k-points): 20 s on 16 vCPUs (AMD EPYC)"}, {"method": "r²SCAN, corrected for spin–orbit coupling", "program": "our DFT code", "structure_from": "r²SCAN", "spin_orbit_shift_from": {"formation energy": "r²SCAN+SOC in our DFT code"}, "values": {"formation energy": -1.689}, "vCPU_hours": 0.12, "longest_run": "Our DFT code, r²SCAN+SOC single point with band energies (22 atoms, 20 k-points, bands at 14 k-points): 26 s on 16 vCPUs (AMD EPYC)"}], "functionals with a Hubbard U": [{"method": "PBE+U", "program": "our DFT code", "is_fitted_to_such_measurements": true, "notes": ["The reference energies of O₂, F₂, Cl₂ and each metal with a U, and most values of U, were fitted to measured formation enthalpies, which may have included this crystal's."], "values": {"formation energy": -1.729}, "volume_above_measured_percent": 6.7, "vCPU_hours": 0.58, "longest_run": "Our DFT code, PBE+U single point (22 atoms, 120 k-points): 95 s on 4 vCPUs (Intel Xeon)"}], "hybrid functionals": [{"method": "B3LYP", "program": "our DFT code", "values": {"formation energy": -1.695}, "volume_above_measured_percent": 7.5, "vCPU_hours": 1.1, "longest_run": "Our DFT code, B3LYP relaxation (22 atoms, 12 k-points, 7 steps): 91 s on 16 vCPUs (AMD EPYC)"}, {"method": "HSE06", "program": "our DFT code", "values": {"formation energy": -1.569}, "volume_above_measured_percent": 3.3, "vCPU_hours": 1.2, "longest_run": "Our DFT code, HSE06 relaxation (22 atoms, 12 k-points, 8 steps): 1.8 min on 16 vCPUs (Intel Xeon)"}, {"method": "HSE06", "program": "VASP 6.6.1", "values": {"formation energy": -1.576}, "volume_above_measured_percent": 3.1}, {"method": "HSE06+D3", "program": "our DFT code", "caution": "Some of these results are doubtful; see the notes after them.", "values": {"formation energy": -1.554}, "volume_above_measured_percent": -2.3, "vCPU_hours": 1.3, "longest_run": "Our DFT code, HSE06 single point with band energies (22 atoms, 20 k-points, bands at 3 k-points): 85 s on 16 vCPUs (Intel Xeon)"}, {"method": "HSEsol", "program": "our DFT code", "values": {"formation energy": -1.605}, "volume_above_measured_percent": -1.5, "vCPU_hours": 1.8, "longest_run": "Our DFT code, HSEsol relaxation (22 atoms, 12 k-points, 7 steps): 4.0 min on 16 vCPUs (AMD EPYC)"}, {"method": "PBE0", "program": "our DFT code", "values": {"formation energy": -1.578}, "volume_above_measured_percent": 3.0, "vCPU_hours": 0.83, "longest_run": "Our DFT code, r²SCAN single point with band energies (22 atoms, 36 k-points, bands at 5 k-points): 50 s on 4 vCPUs (Intel Xeon)"}, {"method": "r²SCAN0", "program": "our DFT code", "values": {"formation energy": -1.678}, "volume_above_measured_percent": -0.9, "vCPU_hours": 1.3, "longest_run": "Our DFT code, r²SCAN0 single point with band energies (22 atoms, 20 k-points, bands at 1 k-point): 73 s on 16 vCPUs (Intel Xeon)"}, {"method": "r²SCANh", "program": "our DFT code", "values": {"formation energy": -1.688}, "volume_above_measured_percent": -0.2, "vCPU_hours": 1.1, "longest_run": "Our DFT code, r²SCANh relaxation (22 atoms, 12 k-points, 5 steps): 74 s on 16 vCPUs (Intel Xeon)"}, {"method": "HSE06, corrected for spin–orbit coupling", "program": "our DFT code", "structure_from": "HSE06", "spin_orbit_shift_from": {"formation energy": "r²SCAN+SOC in our DFT code"}, "values": {"formation energy": -1.564}, "vCPU_hours": 0.89, "longest_run": "Our DFT code, HSE06+SOC single point (22 atoms, 12 k-points): 2.6 min on 16 vCPUs (Intel Xeon)"}]}, "without_a_value": [{"methods": ["AM05 in VASP"], "why": "It ran, and gave no value of this that we count. Its report says: Elemental O couldn't be calculated in AM05, so there is no formation energy."}, {"methods": ["r²SCAN in ABINIT"]}, {"methods": ["r²SCAN-L in VASP"], "why": "Our set-up doesn't run it."}, {"methods": ["OFR2 in VASP"], "why": "Our set-up doesn't run it."}], "notes_on_the_results": {"notes_on_several_methods": [{"methods": ["PBE+D3", "revPBE+D3", "r²SCAN+D3", "HSE06+D3"], "note": "D3's coefficients change steeply with this crystal's size, which may have given it a false cell, energy, modulus or magnetic order."}]}}